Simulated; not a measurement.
{"formula": "Ti5VN3", "space_group": "Cmmm", "property": "relaxed structure and formation energy", "method": {"name": "r²SCAN", "program": "dft", "known_error": "On magnetic metals in our tests, it missed measured formation enthalpies by 0.08 eV per atom and volumes by 2% on average. Its competing phases and elements may have used any of our builds. Put on one zero, their energies agreed within 0.13 meV per atom in nine of ten, but about one magnetic run in fifty ended in another state."}, "notes": ["A learned potential took the relaxation's first steps, and DFT finished it. No distortion of lower symmetry was looked for, except any that an order of spins or orbitals brings, so the crystal may be unstable against one.", "The hull is built from a list of measured and predicted phases of these elements, in the same method. Most of those were relaxed by a learned potential and then loosely by DFT, which in a few left the potential's cell as it was.", "In our tests the cohesive energies of 22 transition metals missed by 0.4 eV per atom on average, and a compound carries its elements' errors in proportion.", "The states at the Fermi level are averaged over about 0.1 eV.", "A label such as Ti1 counts that element's sites, in the structure's order.", "The formation energy is relative to ω-Ti (lower in r²SCAN than its usual form), bcc V and N₂ molecules.", "Our list of phases has no other structure of this formula, so none was compared.", "r²SCAN can give a metal moments that are too large, or that the real one lacks, and can choose the wrong order."], "caution": "Some of these results are doubtful; see the notes after them.", "structure": {"cell": {"a": 6.966, "b": 20.568, "c": 3.01}, "sites": [["Ti", "4g", 0.2974, 0, 0], ["Ti", "4j", 0, 0.0677, 0.5], ["Ti", "4j", 0, 0.2668, 0.5], ["Ti", "8p", 0.2054, 0.1648, 0], ["V", "4j", 0, 0.4021, 0.5], ["N", "2a", 0, 0, 0], ["N", "2c", 0.5, 0, 0.5], ["N", "4i", 0, 0.3358, 0], ["N", "4j", 0, 0.167, 0.5]], "relaxed_in": "r²SCAN", "before_relaxation": {"source": "a calculated one from the Alexandria database", "space_group": "Cmmm", "cell": {"a": 7.006, "b": 20.67, "c": 3.014}, "sites": [["Ti", "4g", 0.2968, 0, 0], ["Ti", "4j", 0, 0.0679, 0.5], ["Ti", "4j", 0, 0.2669, 0.5], ["Ti", "8p", 0.2055, 0.165, 0], ["V", "4j", 0, 0.4024, 0.5], ["N", "2a", 0, 0, 0], ["N", "2c", 0.5, 0, 0.5], ["N", "4i", 0, 0.3361, 0], ["N", "4j", 0, 0.1672, 0.5]]}}, "values": {"formation_energy_eV_per_atom": -1.382, "energy_above_hull_meV_per_atom": 40, "cohesive_energy_eV_per_atom": 6.1, "band_gap_eV": 0.0, "states_at_fermi_level_per_eV_per_atom": 0.42, "unenhanced_sommerfeld_coefficient_mJ_per_K2_per_mol_of_atoms": 0.99, "density_g_per_cm3": 5.12, "volume_Å3_per_atom": 11.98, "magnetic_order": "antiferromagnetic", "kind_of_order_is_decided_in_this_method": true, "net_moment_μB_per_formula_unit": 0.0, "dimensions_of_bonding": 3, "is_polar": false, "nearest_neighbours_Å": {"V–N": 2.01, "Ti–N": 2.04}, "neighbours": {"Ti1": "3 N (2 at 2.06 and 1 at 2.07 Å), 9 Ti (7 at 2.82 to 3.01 and 2 at 3.45 Å) and 4 V at 2.88 Å", "Ti2": "3 N (1 at 2.04 and 2 at 2.05 Å) and 11 Ti at 2.78 to 3.01 Å", "Ti3": "3 N (1 at 2.05 and 2 at 2.07 Å), 1 V at 2.78 Å and 10 Ti (4 at 2.91, 4 at 2.95 and 2 at 3.01 Å)", "Ti4": "3 N (1 at 2.05 and 2 at 2.08 Å), 10 Ti (9 at 2.86 to 3.01 and 1 at 3.45 Å) and 2 V at 2.89 Å", "V": "3 N (1 at 2.01 and 2 at 2.03 Å), 9 Ti (1 at 2.78, 4 at 2.88 and 4 at 2.89 Å) and 2 V at 3.01 Å", "N1 and N4": "6 Ti at 2.04 to 2.08 Å [NTi₆ octahedron, angles 86 to 94°]", "N2": "2 V at 2.01 Å and 4 Ti at 2.06 Å [NV₂Ti₄ octahedron, angles 86 to 94°]", "N3": "2 V at 2.03 Å and 4 Ti (2 at 2.05 and 2 at 2.07 Å) [NV₂Ti₄ octahedron, angles 86 to 96°]"}, "lowest_mixture_of_other_formulas": [{"formula": "Ti2N", "space_group": "P4_2/mnm", "share_of_atoms": 0.667, "formation_energy_eV_per_atom": -1.458, "structure_is_from": "the Materials Project"}, {"formula": "TiVN", "space_group": "P4/nmm", "share_of_atoms": 0.333, "formation_energy_eV_per_atom": -1.349, "structure_is_from": "our own calculations"}], "energy_above_that_mixture_meV_per_atom": 40}, "notes_on_the_results": {"notes": ["Through its 3 N, each Ti shares edges with 0 to 1 Ti and 0 to 1 V, and corners with 9 to 13 Ti (Ti–N–Ti 89 to 180°) and 0 to 4 V. Through its 3 N, V shares an edge with 1 Ti, and corners with 10 Ti and 3 V (V–N–V 96 to 180°).", "The relaxed crystal is itself among the listed phases, one from Alexandria.", "In its magnetic order, a distortion strains the crystal by up to 0.4% and shifts atoms by up to 0.04 Å, which is averaged out in the structure that is given."]}, "run_times": {"relaxation_and_ground_state": ["The learned potential PET-OMat, first guess at the structure, which DFT may not use (18 atoms): 14 s on 4 vCPUs (AMD EPYC).", "r²SCAN single point, 2 runs (18 atoms): 14 s (144 k-points, light settings) and 34 s (48 k-points, spin-polarised) on 4 vCPUs (Intel Xeon).", "r²SCAN single point, 17 runs (spin-polarised): from 10 s (18 atoms, 144 k-points, light settings) to 90 s (36 atoms, 216 k-points) on 16 vCPUs, summing to 10 min.", "r²SCAN relaxation, 2 runs (spin-polarised): 42 s (18 atoms, 192 k-points, 6 steps) and 6.0 min (36 atoms, 216 k-points, 8 steps) on 16 vCPUs (Intel Xeon).", "r²SCAN single point, 4 runs (36 atoms, 72 k-points, spin-polarised, light settings): 56 s to 2.9 min each on 16 vCPUs, summing to 7.9 min.", "r²SCAN single point with band energies (36 atoms, 216 k-points, bands at 165 k-points, spin-polarised): 2.9 min on 16 vCPUs (Intel Xeon).", "Together these used 7.4 vCPU-hours."]}}